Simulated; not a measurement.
{"formula": "BaBiCr2O8", "space_group": "C2/m", "property": "magnetic ordering temperature, exchange couplings and magnons", "method": {"name": "r²SCAN linear response, with a classical Monte Carlo", "program": "The DFT code and UppASD 6.0.2"}, "notes": ["These values belong to the calculated collinear order, which may well not be the real one, and another order would have others.", "The spins are turned slightly, with all the electrons free to relax, and the energy is mapped on E = −Σ J e·e over pairs of unit vectors, so a positive J favours parallel spins.", "The response leaves out the U with which the crystal was relaxed.", "The Curie–Weiss temperature is much rougher than an ordering temperature, and can have the wrong sign where couplings compete.", "A coupling's neighbours are the number of such pairs that an atom of its first site has, on average.", "The values leave out spin–orbit coupling.", "The remaining notes are on the crystal's structure and ground state.", "r²SCAN+U can choose the wrong magnetic order, or give one to a crystal that really has none."], "caution": "Some of these results are doubtful; see the notes after them.", "structure": {"cell": {"a": 9.659, "b": 5.708, "c": 7.728, "beta": 91.35}, "sites": [["Ba", "2a", 0, 0, 0], ["Bi", "2c", 0, 0, 0.5], ["Cr", "4i", 0.3354, 0, 0.2235], ["O", "4i", 0.1749, 0, 0.3031], ["O", "4i", 0.3191, 0, 0.014], ["O", "8j", 0.0779, 0.259, 0.7128]], "relaxed_in": "r²SCAN+U (U = 1 eV on Cr)", "starting_structure": "a calculated one from the Alexandria database"}, "values": {"curie_temperature_K": 107, "mean_field_temperature_K": 138, "curie_weiss_temperature_K": 138, "model_keeps_the_order": true, "magnon_bandwidth_meV": 198, "spin_wave_stiffness_meV_Å2": 644, "exchange_stiffness_pJ_per_m": 1.2, "mean_spins_with_what_they_induce_μB": {"Cr": 0.5}, "chief_couplings": [{"pair": "Cr–Cr", "distance_Å": 4.75, "neighbours": 2, "J_meV": 0.84}, {"pair": "Cr–Cr", "distance_Å": 4.75, "neighbours": 1, "J_meV": 0.02}, {"pair": "Cr–Cr", "distance_Å": 5.27, "neighbours": 1, "J_meV": 2.69}, {"pair": "Cr–Cr", "distance_Å": 5.43, "neighbours": 2, "J_meV": 3.99}, {"pair": "Cr–Cr", "distance_Å": 5.61, "neighbours": 4, "J_meV": 1.88}, {"pair": "Cr–Cr", "distance_Å": 5.71, "neighbours": 2, "J_meV": 1.68}, {"pair": "Cr–Cr", "distance_Å": 7.77, "neighbours": 2, "J_meV": 5.22}]}, "ground_state": {"method": "r²SCAN+U", "program": "dft", "energy_above_hull_meV_per_atom": 122, "magnetic_order": "ferromagnetic", "kind_of_order_is_decided_in_this_method": false}, "notes_on_the_results": {"notes": ["An oxide or a halide without a gap is often a false metal, whose couplings can be far from the real crystal's.", "In this calculation it is a metal.", "All of one atom's couplings add up to: Cr +35.7 meV. The model fades them out between 12 and 24 Å, and each sum is of the faded ones, though the chief couplings are given whole.", "In the model this order is stable against every small turn, so no spiral, canting or other order lies lower.", "Moments this small change their size as they turn, which the model leaves out, so the temperatures may be wrong by a factor of two or more.", "The magnons are from linear spin-wave theory without anisotropy. Their stiffness is the geometric mean of three principal values that run from 280 to 1200 meV Å². The higher magnons would be broadened by the electrons' spin flips. The model holds these small moments at a fixed size, so its magnons may be far off.", "The response is on a k-mesh of 400 points, with a smearing of 0.1 eV.", "A metal's distant couplings converge slowly. In our test on 142 metals of up to 16 atoms, by the force theorem, a k-mesh 1.5 times as fine, with the couplings faded out by 36 Å, changed the mean-field temperature by a median 1%. It changed those stiffnesses and magnon speeds that we would give as values by a median 3%, and one in ten by over 14%, and it reversed the order's stability against small turns in 9 of the metals.", "The remaining notes are on the crystal's structure and ground state.", "The crystal's relaxation began in space group P-3m1 with 12 atoms in the primitive cell, and didn't keep that symmetry.", "The magnetic order is undecided, since the lowest states are too close to rank with confidence.", "The ground state's Fermi level lies about 0.3 eV above a gap of about 1.9 eV, with 1 electron between them for every 12 atoms.", "The crystal comes out as a metal with its U, which suits insulators: a U favours moments, and an order of charges or orbitals that would open a gap can be missed.", "Spin–orbit coupling takes the ground state's density of states at the Fermi level from 0.29 to 0.20 per eV per atom."]}, "run_times": {"this_property": ["r²SCAN single point (12 atoms, 75 k-points, spin-polarised, light settings): 34 s on 4 vCPUs (Intel Xeon).", "r²SCAN single point with exchange couplings (12 atoms, 400 k-points, spin-polarised): 6.7 min on 8 vCPUs (Intel Xeon).", "UppASD, classical Heisenberg Monte Carlo temperature scan with the model's ground state and spin waves (2 spins and 550 couplings per cell, supercells of some thousands of spins): 3.3 min on 2 vCPUs (AMD EPYC).", "Together these used 63 vCPU-minutes."]}}